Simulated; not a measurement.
{"material": "Au(111) on Mg-ended MgB₂(0001) (aluminium diboride structure)", "family": "metal films on ceramics with which they would react", "design": {"metal": "Au(111)", "substrate": "MgB2(0001):Mg"}, "interface": "Au(111) on Mg-ended MgB₂(0001) (aluminium diboride structure)", "metal_structure": "fcc", "model": "A clean film on a clean face, at 0 K. It is strained to a common cell with at least six of its atoms to a layer, and never to a smaller one or a multiple of that, even where the two lattices match, so it usually meets the face at many different sites. The work of adhesion is the work to part them, or twice the metal's surface energy if that is less. The contact angle follows from it by the Young–Dupré equation.", "method": "r²SCAN+rVV10 with PAW at 450 eV, in the DFT code. The learned potential PET-MAD searched for the face's reconstruction and the film's placing, and DFT relaxed the lowest that it found, with the ceramic's lower half held and the film's outer layers rigid. There is no dipole correction. Each material's crystal and surface energy, and an insulator's band edges, were calculated once beforehand, and aren't among this design's timed runs.", "check_against_measurements": {"summary": "This method failed its check. On 45 pairs that would react, changes in the work of adhesion were 1.3 J/m² from those of liquid drops, mostly read at second hand, where 0.45 was allowed and predicting none gives 0.94. Under half of the large changes had the right sign. The drops' works were divided by 0.78, for temperature. A real drop lies on the products of its reaction, while this film lies on the unreacted crystal. The angle was not scored, and the height and any barrier are unchecked.", "properties": {}}, "warnings": ["This face's ending names its highest atoms, or an ionic crystal's highest cation, which needn't make up its whole outer plane."], "caution": "Some of these results are doubtful; see the notes after them.", "work_of_adhesion_J_per_m2": 2.45, "work_to_part_J_per_m2": 3.21, "work_to_part_before_sides_relax_J_per_m2": 3.37, "work_to_part_by_PET_MAD_J_per_m2": 2.6, "given_back_as_sides_relax_J_per_m2": {"film": 0.13, "ceramic": 0.02}, "contact_angle_degrees": 0, "metal_surface_energy_J_per_m2": 1.22, "ceramic_surface_energy_mean_of_both_faces_J_per_m2": 2.31, "first_layer_above_highest_ceramic_atom_angstrom": 2.16, "first_layer_to_nearest_ceramic_atom": {"Au–Mg": {"least_angstrom": 2.63, "mean_angstrom": 2.67, "film_atoms": 9, "film_atoms_near_the_least": 9, "near_means_within_angstrom": 0.35}, "Au–B": {"least_angstrom": 3.88, "mean_angstrom": 3.93, "film_atoms": 9, "film_atoms_near_the_least": 9, "near_means_within_angstrom": 0.35}}, "in_the_top_angstrom_of_a_cell_of_the_bare_face": "1 Mg", "area_angstrom2": 65.2, "film_principal_strains": [0.0677, -0.0681], "angle_as_laid_between_film_shortest_in_plane_bond_and_face_shortest_repeat_degrees": 17.0, "k_mesh": [3, 3, 1], "crystals": ["MgB₂ is indexed in P6/mmm, with a = 3.067 Å, c = 3.504 Å, as DFT relaxed it. It started from the Crystallography Open Database's entry 1000026, which PET-MAD relaxed first."], "structure_relaxed_by_PET_MAD": {"cell_angstrom": [[1.534, 7.97, 0.0], [-7.669, 2.657, 0.0], [0.0, 0.0, 29.154]], "elements": ["Mg", "Mg", "Mg", "Mg", "Mg", "Mg", "Mg", "Mg", "B", "B", "B", "B", "B", "B", "B", "B", "B", "B", "B", "B", "B", "B", "B", "B", "Mg", "Mg", "Mg", "Mg", "Mg", "Mg", "Mg", "Mg", "B", "B", "B", "B", "B", "B", "B", "B", "B", "B", "B", "B", "B", "B", "B", "B", "Mg", "Mg", "Mg", "Mg", "Mg", "Mg", "Mg", "Mg", "B", "B", "B", "B", "B", "B", "B", "B", "B", "B", "B", "B", "B", "B", "B", "B", "Au", "Au", "Au", "Au", "Au", "Au", "Au", "Au", "Au", "Au", "Au", "Au", "Au", "Au", "Au", "Au", "Au", "Au", "Au", "Au", "Au", "Au", "Au", "Au", "Au", "Au", "Au", "Au", "Au", "Au", "Au", "Au", "Au", "Au", "Au", "Au"], "positions_angstrom": [[-4.595, 7.933, 14.059], [-1.534, 8.021, 14.156], [-6.124, 5.253, 14.094], [-3.07, 5.349, 14.062], [0.0, 5.298, 14.193], [-4.586, 2.666, 14.052], [-1.516, 2.68, 14.197], [-6.12, 10.562, 14.182], [-0.001, 3.535, 12.456], [-4.605, 6.194, 12.414], [-1.526, 0.882, 12.471], [-6.141, 3.531, 12.433], [-3.056, 3.541, 12.435], [-6.14, 8.846, 12.45], [-3.061, 8.853, 12.432], [-1.523, 6.201, 12.454], [-6.14, 7.075, 12.442], [-3.056, 7.086, 12.423], [-0.003, 1.76, 12.462], [-4.596, 4.422, 12.416], [-1.525, 4.425, 12.449], [-4.602, 9.732, 12.439], [-3.053, 1.77, 12.441], [0.002, 7.081, 12.47], [-4.603, 7.972, 10.7], [-1.527, 7.97, 10.707], [-6.14, 5.312, 10.702], [-3.062, 5.313, 10.7], [-0.0, 5.314, 10.709], [-4.599, 2.655, 10.7], [-1.53, 2.655, 10.708], [-0.003, -0.001, 10.71], [-0.0, 3.542, 8.992], [-4.601, 6.199, 8.992], [-1.534, 0.886, 8.992], [-6.135, 3.542, 8.992], [-3.068, 3.542, 8.992], [-6.135, 8.855, 8.992], [-3.068, 8.855, 8.992], [-1.534, 6.199, 8.992], [-6.135, 7.084, 8.992], [-3.068, 7.084, 8.992], [-0.0, 1.771, 8.992], [-4.601, 4.428, 8.992], [-1.534, 4.428, 8.992], [-4.601, 9.741, 8.992], [-3.068, 1.771, 8.992], [-0.0, 7.084, 8.992], [-4.595, 7.968, 7.206], [-1.528, 7.968, 7.206], [-6.129, 5.312, 7.206], [-3.062, 5.312, 7.206], [0.006, 5.312, 7.206], [-4.595, 2.655, 7.206], [-1.528, 2.655, 7.206], [-7.663, 2.655, 7.206], [0.002, 3.537, 5.5], [-4.599, 6.194, 5.5], [-1.532, 0.88, 5.5], [-6.133, 3.537, 5.5], [-3.066, 3.537, 5.5], [-6.133, 8.85, 5.5], [-3.066, 8.85, 5.5], [-1.532, 6.194, 5.5], [-6.12, 7.087, 5.5], [-3.053, 7.087, 5.5], [0.015, 1.774, 5.5], [-4.586, 4.431, 5.5], [-1.519, 4.431, 5.5], [-4.586, 9.744, 5.5], [-3.053, 1.774, 5.5], [0.015, 7.087, 5.5], [-8.327, 9.494, 16.408], [-5.581, 14.252, 16.344], [-6.888, 11.852, 16.43], [-10.887, 10.376, 16.363], [-8.134, 15.096, 16.321], [-9.44, 12.695, 16.325], [-13.448, 11.301, 16.335], [-10.696, 16.0, 16.315], [-12.004, 13.621, 16.37], [-7.911, 10.845, 18.914], [-7.511, 7.869, 18.822], [-5.618, 12.907, 18.876], [-10.458, 11.752, 18.872], [-10.07, 8.755, 18.814], [-8.187, 13.766, 18.854], [-13.016, 12.631, 18.885], [-12.615, 9.667, 18.794], [-10.734, 14.678, 18.854], [-7.257, 12.403, 21.287], [-6.916, 9.451, 21.287], [-6.575, 6.499, 21.287], [-9.813, 13.288, 21.287], [-9.472, 10.336, 21.287], [-9.131, 7.385, 21.287], [-12.369, 14.174, 21.287], [-12.028, 11.222, 21.287], [-11.688, 8.27, 21.287], [-8.506, 9.057, 23.654], [-6.632, 14.075, 23.654], [-6.291, 11.124, 23.654], [-11.063, 9.943, 23.654], [-9.188, 14.961, 23.654], [-8.847, 12.009, 23.654], [-13.619, 10.828, 23.654], [-11.744, 15.846, 23.654], [-11.404, 12.895, 23.654]]}, "structure_relaxed_by_DFT": {"cell_angstrom": [[1.534, 7.97, 0.0], [-7.669, 2.657, 0.0], [0.0, 0.0, 29.154]], "elements": ["Mg", "Mg", "Mg", "Mg", "Mg", "Mg", "Mg", "Mg", "B", "B", "B", "B", "B", "B", "B", "B", "B", "B", "B", "B", "B", "B", "B", "B", "Mg", "Mg", "Mg", "Mg", "Mg", "Mg", "Mg", "Mg", "B", "B", "B", "B", "B", "B", "B", "B", "B", "B", "B", "B", "B", "B", "B", "B", "Mg", "Mg", "Mg", "Mg", "Mg", "Mg", "Mg", "Mg", "B", "B", "B", "B", "B", "B", "B", "B", "B", "B", "B", "B", "B", "B", "B", "B", "Au", "Au", "Au", "Au", "Au", "Au", "Au", "Au", "Au", "Au", "Au", "Au", "Au", "Au", "Au", "Au", "Au", "Au", "Au", "Au", "Au", "Au", "Au", "Au", "Au", "Au", "Au", "Au", "Au", "Au", "Au", "Au", "Au", "Au", "Au", "Au"], "positions_angstrom": [[-4.602, 7.936, 14.103], [-1.534, 8.035, 14.174], [-6.134, 5.255, 14.147], [-3.066, 5.363, 14.102], [-0.001, 5.313, 14.211], [-4.594, 2.668, 14.093], [-1.528, 2.698, 14.215], [-6.129, 10.579, 14.208], [0.002, 3.542, 12.501], [-4.605, 6.199, 12.471], [-1.527, 0.89, 12.503], [-6.14, 3.539, 12.486], [-3.061, 3.55, 12.476], [-6.137, 8.853, 12.496], [-3.066, 8.861, 12.471], [-1.526, 6.208, 12.484], [-6.137, 7.08, 12.48], [-3.058, 7.092, 12.475], [-0.001, 1.769, 12.498], [-4.597, 4.428, 12.472], [-1.526, 4.434, 12.495], [-4.6, 9.738, 12.476], [-3.057, 1.78, 12.491], [0.004, 7.089, 12.505], [-4.602, 7.971, 10.729], [-1.528, 7.972, 10.736], [-6.137, 5.314, 10.733], [-3.063, 5.315, 10.73], [0.002, 5.315, 10.739], [-4.598, 2.658, 10.729], [-1.53, 2.658, 10.739], [-0.001, 0.002, 10.739], [0.0, 3.542, 8.992], [-4.601, 6.199, 8.992], [-1.534, 0.886, 8.992], [-6.135, 3.542, 8.992], [-3.068, 3.542, 8.992], [-6.135, 8.855, 8.992], [-3.068, 8.855, 8.992], [-1.534, 6.199, 8.992], [-6.135, 7.084, 8.992], [-3.068, 7.084, 8.992], [-0.0, 1.771, 8.992], [-4.601, 4.428, 8.992], [-1.534, 4.428, 8.992], [-4.601, 9.741, 8.992], [-3.068, 1.771, 8.992], [0.0, 7.084, 8.992], [-4.595, 7.968, 7.206], [-1.528, 7.968, 7.206], [-6.129, 5.312, 7.206], [-3.062, 5.312, 7.206], [0.006, 5.312, 7.206], [-4.595, 2.655, 7.206], [-1.528, 2.655, 7.206], [-7.663, 2.655, 7.206], [0.002, 3.537, 5.5], [-4.599, 6.194, 5.5], [-1.532, 0.88, 5.5], [-6.133, 3.537, 5.5], [-3.066, 3.537, 5.5], [-6.133, 8.85, 5.5], [-3.066, 8.85, 5.5], [-1.532, 6.194, 5.5], [-6.12, 7.087, 5.5], [-3.053, 7.087, 5.5], [0.015, 1.774, 5.5], [-4.586, 4.431, 5.5], [-1.519, 4.431, 5.5], [-4.586, 9.744, 5.5], [-3.053, 1.774, 5.5], [0.015, 7.087, 5.5], [-8.301, 9.533, 16.406], [-5.578, 14.299, 16.37], [-6.905, 11.908, 16.429], [-10.856, 10.418, 16.373], [-8.124, 15.142, 16.348], [-9.459, 12.759, 16.372], [-13.421, 11.348, 16.365], [-10.685, 16.066, 16.344], [-12.021, 13.707, 16.372], [-7.93, 10.861, 18.881], [-7.529, 7.898, 18.815], [-5.588, 12.908, 18.85], [-10.485, 11.752, 18.862], [-10.094, 8.758, 18.793], [-8.158, 13.761, 18.838], [-13.033, 12.653, 18.857], [-12.638, 9.679, 18.786], [-10.707, 14.663, 18.831], [-7.268, 12.371, 21.176], [-6.927, 9.42, 21.176], [-6.586, 6.468, 21.176], [-9.824, 13.257, 21.176], [-9.484, 10.305, 21.176], [-9.143, 7.353, 21.176], [-12.381, 14.142, 21.176], [-12.04, 11.191, 21.176], [-11.699, 8.239, 21.176], [-8.518, 9.026, 23.544], [-6.643, 14.044, 23.544], [-6.302, 11.092, 23.544], [-11.074, 9.912, 23.544], [-9.2, 14.93, 23.544], [-8.859, 11.978, 23.544], [-13.63, 10.797, 23.544], [-11.756, 15.815, 23.544], [-11.415, 12.863, 23.544]]}, "work_of_adhesion_is_capped": "The calculated work to part is larger than the metal's own work of cohesion, so the work of adhesion is the latter. The work to part is the interface's, and a margin of under about 0.1 J/m² doesn't settle which would break first.", "notes_on_the_results": {"warnings": ["The first layer's atoms have moved sideways against one another by 0.7 Å in rms, so that layer has turned or rearranged under the rest of the film, and the results are for that structure. In PET-MAD this placing takes 2.60 J/m² to part, against a median of 2.54 for all 16.", "Relaxed from where they part, the two sides would give 3.34 J/m². The work to part is less, since a side lies lower when it's relaxed as it was first made.", "By PET-MAD's energies of known phases, these two would react, by 0.19 eV an atom. This is their contact before any new phase has grown."]}, "run_times": ["search of a film's placings with PET-MAD (108 atoms): 43 s on 16 vCPUs (AMD EPYC).", "r²SCAN+rVV10 relaxation of a slab, 5 runs (36 to 108 atoms): 46 to 154 s each on 16 vCPUs (AMD EPYC, Intel Xeon)."]}